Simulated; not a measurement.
{"formula": "Sc2GaSi2", "space_group": "P4/mbm", "property": "plasma frequency and Fermi velocity", "method": {"name": "r²SCAN", "program": "The DFT code and BoltzTraP2 26.3.1", "known_error": "In our tests on 28 metals, its plasma frequencies missed the measured ones by 13% in the median and were mostly too high, most of all in the magnets Fe and FeSn, at 1.7 and 2.6 times the measured."}, "notes": ["BoltzTraP2 interpolated the bands from 308 irreducible k-points. The sums over the Fermi surface are at 300 K, without spin–orbit coupling. The plasma frequency is Drude's, unscreened. All electrons are taken to have one mean free path λ, which isn't calculated. Correlations that make electrons heavier are left out."], "values": {"plasma_frequency_eV": 3.76, "rms_fermi_velocity_1e5_m_per_s": 5.77, "resistivity_times_mean_free_path_1e-16_ohm_m2": 21.0, "lowest_plasma_frequency_eV": 3.37, "highest_plasma_frequency_eV": 3.95, "resistivity_times_mean_free_path_along_best_axis_1e-16_ohm_m2": 20.3, "resistivity_times_mean_free_path_along_worst_axis_1e-16_ohm_m2": 22.5}, "structure": {"cell": {"a": 6.593, "c": 3.982}, "sites": [["Sc", "4g", 0.177, 0.677, 0], ["Ga", "2b", 0, 0, 0.5], ["Si", "4h", 0.3756, 0.8756, 0.5]], "relaxed_in": "r²SCAN", "starting_structure": "a calculated one from the Alexandria database"}, "ground_state": {"method": "r²SCAN", "program": "dft", "energy_above_hull_meV_per_atom": 34, "magnetic_order": "none"}, "notes_on_the_results": {"notes": ["The plasma frequency is 3.95 eV in the ab plane and 3.37 along c, with a root mean square of 3.76. On their own k-mesh, these sums have 0.28 states per eV and atom at the Fermi level.", "The resistivity times λ is 20.3 × 10⁻¹⁶ Ω m² in the ab plane and 22.5 along c, with a harmonic mean of 21.0."]}, "run_times": {"this_property": ["r²SCAN single point with band energies (10 atoms, 250 k-points, bands at 54 k-points): 17 s on 4 vCPUs (Intel Xeon).", "r²SCAN single point with band energies, 4 runs (10 atoms, 250 k-points): from 7 s (bands at 320 k-points) to 11 s (bands at 308 k-points) on 16 vCPUs, summing to 37 s.", "BoltzTraP2, band interpolation and Boltzmann transport, 3 runs (10 atoms, 5 bands): from 5 s (130 irreducible k-points) to 6 s (308 irreducible k-points) on 4 vCPUs (Intel Xeon), summing to 17 s.", "Together these used 12 vCPU-minutes."]}}